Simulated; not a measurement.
{"formula": "Y2CoIr4Si3", "space_group": "P-4m2", "property": "relaxed structure and formation energy", "method": {"name": "r²SCAN", "program": "our DFT code", "known_error": "On magnetic metals in our tests, it missed measured formation enthalpies by 0.08 eV per atom and volumes by 2% on average. Its competing phases and elements may have used any of our builds. Put on one zero, their energies agreed within 0.13 meV per atom in nine of ten, but about one magnetic run in fifty ended in another state."}, "notes": ["A learned potential took the relaxation's first steps, and DFT finished it. No distortion of lower symmetry was looked for, except any that an order of spins or orbitals brings, so the crystal may be unstable against one.", "The values with spin–orbit coupling rest on a further run, with no atom moved and the spins started along c. All the others leave it out. In our tests on six compounds, our DFT code and VASP differed by 0.01 eV per atom on average in the coupling's effect on the formation energy.", "The hull is built from a list of measured and predicted phases of these elements, in the same method. Most of those were relaxed by a learned potential and then loosely by DFT, which in a few left the potential's cell as it was.", "In our tests the cohesive energies of 22 transition metals missed by 0.4 eV per atom on average, and a compound carries its elements' errors in proportion.", "The states at the Fermi level are averaged over about 0.1 eV.", "A label such as Ir1 counts that element's sites, in the structure's order.", "The formation energy is relative to hcp Y (ferromagnetic in r²SCAN, unlike the real metal; the moments lower that metal by about 40 meV per Y atom), ferromagnetic fcc Co (lower in r²SCAN than its usual form), fcc Ir and diamond Si.", "Our list of phases has no other structure of this formula, so none was compared.", "r²SCAN puts the magnetic metals Cr, Fe and Co too low in energy beside many of their compounds, so one that has been made can seem unstable, most of all where that element is among its competing phases. In our tests, the formation energies of CoSb, Co₂P, Zr₂Co, HfCo₂, FeGe, FeSi and Cr₃Si lay about 0.1 to 0.2 eV per atom above measured ones, but those of Pt's alloys with Cr or Fe (CrPt₃, FePt, FePt₃ and Fe₃Pt) lay about as far below.", "r²SCAN can give a metal moments that are too large, or that the real one lacks, and can choose the wrong order."], "caution": "Some of these results are doubtful; see the notes after them.", "structure": {"cell": {"a": 4.088, "c": 9.892}, "sites": [["Y", "2g", 0, 0.5, 0.2478], ["Co", "1a", 0, 0, 0], ["Ir", "1c", 0.5, 0.5, 0.5], ["Ir", "1d", 0, 0, 0.5], ["Ir", "2g", 0, 0.5, 0.8681], ["Si", "1b", 0.5, 0.5, 0], ["Si", "2g", 0, 0.5, 0.6299]], "relaxed_in": "r²SCAN", "before_relaxation": {"source": "a calculated one from the Alexandria database", "space_group": "P-4m2", "cell": {"a": 4.099, "c": 9.957}, "sites": [["Y", "2g", 0, 0.5, 0.2477], ["Co", "1a", 0, 0, 0], ["Ir", "1c", 0.5, 0.5, 0.5], ["Ir", "1d", 0, 0, 0.5], ["Ir", "2g", 0, 0.5, 0.8685], ["Si", "1b", 0.5, 0.5, 0], ["Si", "2g", 0, 0.5, 0.6309]]}}, "values": {"formation_energy_eV_per_atom": -1.007, "energy_above_hull_meV_per_atom": 26, "cohesive_energy_eV_per_atom": 6.55, "band_gap_eV": 0.0, "states_at_fermi_level_per_eV_per_atom": 0.47, "unenhanced_sommerfeld_coefficient_mJ_per_K2_per_mol_of_atoms": 1.1, "density_g_per_cm3": 10.95, "volume_Å3_per_atom": 16.53, "magnetic_order": "ferromagnetic", "kind_of_order_is_decided_in_this_method": false, "net_moment_μB_per_formula_unit": 1.95, "formation_energy_with_spin_orbit_eV_per_atom": -0.995, "band_gap_with_spin_orbit_eV": 0.0, "states_at_fermi_level_with_spin_orbit_per_eV_per_atom": 0.48, "dimensions_of_bonding": 3, "is_polar": false, "nearest_neighbours_Å": {"Ir–Si": 2.36, "Co–Ir": 2.42, "Y–Ir": 3.11}, "neighbours": {"Y": "8 Ir (4 at 3.11 and 4 at 3.23 Å), 6 Si (4 at 3.13 and 2 at 3.19 Å) and 2 Co at 3.19 Å [1 more Si at 3.78 Å]", "Co": "4 Ir at 2.42 Å, 4 Si at 2.89 Å and 4 Y at 3.19 Å", "Ir1 and Ir2": "4 Si at 2.41 Å, 4 Ir at 2.89 Å and 4 Y at 3.23 Å", "Ir3": "3 Si (1 at 2.36 and 2 at 2.42 Å), 2 Co at 2.42 Å and 4 Y at 3.11 Å", "Si1": "4 Ir at 2.42 Å, 4 Co at 2.89 Å and 4 Y at 3.19 Å [distorted cuboctahedron]", "Si2": "5 Ir (1 at 2.36 and 4 at 2.41 Å) and 4 Y at 3.13 Å"}, "shortest_distances_of_other_pairs_Å": {"Si–Si": 3.87}, "lowest_mixture_of_other_formulas": [{"formula": "YIr2Si2", "space_group": "I4/mmm", "share_of_atoms": 0.5, "formation_energy_eV_per_atom": -1.175, "structure_is_from": "the Materials Project"}, {"formula": "YIr2Si", "space_group": "I4_1/amd", "share_of_atoms": 0.4, "formation_energy_eV_per_atom": -1.115, "structure_is_by_analogy": true}, {"formula": "Co", "share_of_atoms": 0.1}], "energy_above_that_mixture_meV_per_atom": 26}, "notes_on_the_results": {"notes": ["The magnetic order is undecided, since the lowest states are too close to rank with confidence."]}, "run_times": {"relaxation_and_ground_state": ["The learned potential PET-OMat, first guess at the structure, which DFT may not use (10 atoms): 8 s on 4 vCPUs (Intel Xeon).", "Our DFT code, r²SCAN single point, 3 runs (10 atoms): from 12 s (256 k-points, light settings) to 27 s (64 k-points, spin-polarised) on 4 vCPUs, summing to 61 s.", "Our DFT code, r²SCAN single point, 8 runs (spin-polarised): from 13 s (20 atoms, 128 k-points, light settings) to 50 s (40 atoms, 64 k-points, light settings) on 16 vCPUs (AMD EPYC), summing to 3.3 min.", "Our DFT code, r²SCAN relaxation (10 atoms, 256 k-points, spin-polarised, 5 steps): 15 s on 16 vCPUs (AMD EPYC).", "Our DFT code, r²SCAN single point with band energies (10 atoms, 576 k-points, bands at 148 k-points, spin-polarised): 30 s on 16 vCPUs (AMD EPYC).", "Our DFT code, r²SCAN single point with density of states (10 atoms, 147 k-points, 1,176-point k-mesh for the density of states, spin-polarised): 13 s on 16 vCPUs (AMD EPYC).", "Our DFT code, r²SCAN+SOC single point with density of states (10 atoms, 147 k-points, 1,176-point k-mesh for the density of states): 46 s on 16 vCPUs (Intel Xeon).", "Together these used 86 vCPU-minutes."]}}